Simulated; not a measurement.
{"formula": "Mg4ZrN4", "space_group": "P-1", "property": "phonon spectrum", "method": {"name": "harmonic phonons by finite displacements in r²SCAN", "program": "The DFT code for the forces and phonopy 4.13 for the interpolation, with our own scripts for the force constants and sums", "known_error": "In our tests of r²SCAN on insulators without moments, the highest optical frequency at Γ, without any longitudinal shift, was typically 1.3% from the measured one (91 crystals) and the entropy at 298 K 1.2% (62), with nine in ten within about 6 and 4%, but one soft polar mode was 30% too low."}, "notes": ["The force constants are from frozen waves at 8 distinct wavevectors, on a superlattice that is at least 11 Å across.", "The LO–TO splitting is from Born charges and ε∞ found by perturbation theory with r²SCAN.", "The optical frequencies at Γ are without the shift of the longitudinal modes.", "The sums over the modes are given whether or not the crystal survives to each temperature, and leave out anharmonicity and thermal expansion.", "An instability between the calculated wavevectors could be missed, as could a weak one to a uniform strain.", "The Debye temperature is that of a Debye spectrum with the same mean frequency, and can lie far from the usual one, which rests on the sound waves.", "The dispersion's lines are in the reciprocal axes of the conventional cell, and run from Γ up to the wave that doubles the primitive cell. A point with * is interpolated, which is least sure for the lowest branches, and can make a real mode imaginary. At ζ = 0 the longitudinal modes have their shift for that direction.", "Wavevectors q are in the reciprocal axes of the conventional cell.", "The remaining notes are on the crystal's structure and ground state.", "The gap in r²SCAN is typically 20 to 30% too narrow, by our tests."], "values": {"has_imaginary_modes": false, "highest_frequency_cm-1": 776, "optical_frequencies_at_gamma_cm-1": [118, 125, 170, 175, 185, 194, 201, 231, 238, 246, 252, 257, 260, 267, 280, 285, 290, 298, 308, 326, 334, 335, 338, 356, 358, 361, 373, 380, 383, 388, 409, 418, 420, 433, 439, 465, 475, 476, 481, 511, 551, 570, 579, 589, 598, 630, 632, 662, 665, 754, 759], "highest_longitudinal_frequency_at_gamma_cm-1": 776, "frequencies_at_zone_boundary_cm-1": {"q = (0, 0, 1/2)": [44, 82, 84, 114, 142, 159, 160, 165, 191, 203, 218, 241, 245, 252, 253, 258, 264, 278, 278, 290, 293, 310, 324, 327, 342, 343, 346, 369, 373, 375, 380, 394, 396, 410, 422, 424, 434, 440, 464, 474, 478, 495, 516, 572, 584, 589, 595, 605, 630, 639, 683, 733, 758, 765], "q = (1/2, 0, 0)": [97, 116, 123, 138, 168, 173, 182, 194, 201, 205, 209, 224, 244, 248, 262, 262, 278, 280, 290, 299, 304, 314, 316, 319, 331, 334, 341, 351, 367, 370, 377, 387, 391, 399, 400, 407, 436, 449, 462, 473, 490, 499, 529, 562, 574, 577, 594, 621, 644, 646, 674, 705, 753, 770], "q = (1/2, 1/2, 1/2)": [104, 129, 130, 144, 157, 167, 184, 188, 197, 209, 216, 216, 228, 243, 246, 255, 258, 268, 282, 288, 291, 298, 305, 307, 331, 343, 358, 367, 374, 375, 382, 383, 395, 396, 408, 422, 430, 456, 474, 482, 487, 494, 536, 562, 568, 571, 587, 594, 614, 656, 690, 712, 762, 765], "q = (1/2, 1/2, 0)": [106, 130, 130, 140, 160, 161, 180, 190, 196, 207, 210, 227, 228, 241, 246, 256, 265, 267, 275, 282, 287, 297, 307, 315, 332, 348, 356, 365, 371, 376, 381, 389, 401, 408, 414, 424, 428, 447, 468, 471, 487, 489, 530, 552, 567, 578, 589, 607, 608, 659, 693, 716, 748, 772], "q = (0, 1/2, 1/2)": [110, 127, 133, 149, 163, 180, 182, 187, 193, 212, 212, 229, 244, 256, 259, 271, 271, 288, 290, 295, 297, 302, 313, 323, 324, 334, 339, 343, 364, 367, 388, 393, 393, 405, 408, 420, 423, 439, 459, 479, 508, 509, 529, 560, 575, 589, 591, 597, 629, 638, 679, 724, 751, 766], "q = (0, 1/2, 0)": [112, 121, 126, 142, 172, 178, 179, 192, 199, 207, 221, 229, 241, 253, 257, 270, 270, 286, 289, 293, 295, 302, 316, 332, 333, 336, 343, 348, 367, 371, 378, 384, 399, 402, 402, 423, 424, 440, 447, 486, 492, 508, 528, 560, 574, 582, 596, 611, 623, 642, 679, 727, 750, 763], "q = (1/2, 0, 1/2)": [116, 119, 150, 156, 162, 172, 178, 188, 193, 200, 213, 228, 237, 238, 254, 259, 265, 288, 291, 297, 299, 299, 317, 328, 328, 334, 339, 354, 363, 373, 387, 393, 398, 400, 414, 416, 423, 440, 446, 489, 490, 506, 540, 560, 564, 571, 596, 617, 646, 649, 665, 710, 760, 760]}, "dispersion_cm-1": {"(ζ, 0, 0)": {"ζ = 0": [0, 0, 0, 120, 125, 175, 180, 185, 194, 204, 231, 238, 246, 252, 257, 261, 268, 280, 285, 290, 298, 308, 331, 334, 335, 340, 356, 361, 362, 379, 380, 388, 406, 409, 418, 423, 433, 447, 465, 475, 481, 486, 517, 559, 570, 579, 598, 630, 632, 647, 665, 713, 759, 769], "ζ = 1/4*": [55, 70, 116, 127, 160, 170, 175, 188, 196, 212, 221, 225, 234, 249, 261, 263, 269, 274, 289, 296, 308, 312, 317, 324, 335, 342, 351, 356, 367, 370, 385, 388, 393, 404, 410, 415, 431, 452, 463, 473, 489, 491, 523, 558, 573, 578, 596, 624, 637, 655, 664, 710, 757, 770], "ζ = 1/2": [97, 116, 123, 138, 168, 173, 182, 194, 201, 205, 209, 224, 244, 248, 262, 262, 278, 280, 290, 299, 304, 314, 316, 319, 331, 334, 341, 351, 367, 370, 377, 387, 391, 399, 400, 407, 436, 449, 462, 473, 490, 499, 529, 562, 574, 577, 594, 621, 644, 646, 674, 705, 753, 770]}, "(0, ζ, 0)": {"ζ = 0": [0, 0, 0, 125, 133, 172, 175, 185, 194, 202, 231, 238, 246, 252, 257, 260, 267, 285, 288, 290, 298, 308, 329, 334, 335, 338, 356, 361, 361, 375, 380, 388, 405, 409, 418, 428, 433, 445, 465, 475, 476, 481, 526, 570, 579, 579, 598, 610, 630, 654, 665, 726, 757, 759], "ζ = 1/4*": [58, 72, 116, 143, 156, 169, 174, 188, 193, 209, 224, 232, 241, 246, 257, 261, 267, 279, 286, 297, 299, 311, 323, 336, 338, 343, 348, 360, 370, 372, 375, 385, 395, 396, 412, 422, 439, 443, 451, 481, 487, 494, 527, 565, 572, 591, 596, 612, 621, 648, 672, 727, 751, 764], "ζ = 1/2": [112, 121, 126, 142, 172, 178, 179, 192, 199, 207, 221, 229, 241, 253, 257, 270, 270, 286, 289, 293, 295, 302, 316, 332, 333, 336, 343, 348, 367, 371, 378, 384, 399, 402, 402, 423, 424, 440, 447, 486, 492, 508, 528, 560, 574, 582, 596, 611, 623, 642, 679, 727, 750, 763]}, "(0, 0, ζ)": {"ζ = 0": [0, 0, 0, 118, 125, 170, 175, 185, 194, 201, 231, 238, 246, 252, 257, 261, 267, 282, 285, 291, 298, 308, 327, 334, 335, 341, 356, 361, 361, 378, 380, 384, 400, 409, 418, 420, 433, 440, 465, 475, 481, 489, 516, 570, 579, 587, 598, 609, 630, 659, 665, 735, 759, 764], "ζ = 1/4*": [27, 47, 83, 99, 141, 150, 168, 183, 191, 209, 225, 238, 244, 249, 260, 265, 267, 276, 282, 288, 293, 308, 322, 326, 337, 342, 357, 366, 370, 376, 379, 390, 397, 410, 415, 427, 432, 440, 464, 475, 479, 492, 516, 571, 581, 588, 597, 607, 630, 645, 677, 734, 759, 765], "ζ = 1/2": [44, 82, 84, 114, 142, 159, 160, 165, 191, 203, 218, 241, 245, 252, 253, 258, 264, 278, 278, 290, 293, 310, 324, 327, 342, 343, 346, 369, 373, 375, 380, 394, 396, 410, 422, 424, 434, 440, 464, 474, 478, 495, 516, 572, 584, 589, 595, 605, 630, 639, 683, 733, 758, 765]}}, "density_of_states": {"bin_width_cm-1": 40, "percent_of_modes": [0, 1, 3, 4, 8, 7, 10, 10, 8, 10, 8, 4, 5, 2, 7, 3, 3, 2, 3, 2]}, "mean_frequency_cm-1": 376, "mean_frequency_by_element_cm-1": {"Mg": 308, "Zr": 241, "N": 479}, "debye_temperature_of_the_mean_frequency_K": 722, "widest_gap_cm-1": 12, "branch_groups": [{"branches": 51, "range_cm-1": [0, 693], "kinetic_energy_percent": {"Mg": 47, "N": 42, "Zr": 12}}, {"branches": 3, "range_cm-1": [705, 776], "kinetic_energy_percent": {"N": 92}}], "zero_point_energy_meV_per_atom": 70.0, "vibrational_free_energy_meV_per_atom": {"50 K": 70, "100 K": 69, "200 K": 62, "298 K": 49, "600 K": -28, "1000 K": -186}, "vibrational_entropy_J_per_K_mol_atoms": {"50 K": 0.5, "100 K": 2.9, "200 K": 10.0, "298 K": 16.6, "600 K": 31.5, "1000 K": 43.6}, "isochoric_heat_capacity_J_per_K_mol_atoms": {"50 K": 1.5, "100 K": 6.2, "200 K": 14.4, "298 K": 18.8, "600 K": 23.1, "1000 K": 24.2}, "isochoric_specific_heat_at_298_K_J_per_g_K": 0.691, "mean_on_site_force_constant_N_per_m": {"Mg": 152, "Zr": 437, "N": 214}, "rms_displacement_along_one_axis_at_298_K_Å": {"Mg": 0.078, "Zr": 0.061, "N": 0.079}, "rms_displacement_along_one_axis_at_0_K_Å": {"Mg": 0.051, "Zr": 0.032, "N": 0.056}, "rms_displacement_by_axis_at_298_K_Å": {"Mg": {"a": 0.081, "b": 0.082, "c": 0.075}, "Zr": {"a": 0.06, "b": 0.06, "c": 0.06}, "N": {"a": 0.083, "b": 0.082, "c": 0.074}}}, "structure": {"cell": {"a": 5.596, "b": 5.639, "c": 8.385, "alpha": 70.53, "beta": 81.18, "gamma": 67.37}, "sites": [["Mg", "2i", 0.2175, 0.3341, 0.2824], ["Mg", "2i", 0.2402, 0.5535, 0.9287], ["Mg", "2i", 0.2445, 0.9963, 0.0808], ["Mg", "2i", 0.2572, 0.7359, 0.5003], ["Zr", "2i", 0.2306, 0.1092, 0.7172], ["N", "2i", 0.0056, 0.0846, 0.3043], ["N", "2i", 0.0219, 0.3168, 0.8826], ["N", "2i", 0.3465, 0.3388, 0.4947], ["N", "2i", 0.4952, 0.8009, 0.8993]], "relaxed_in": "r²SCAN", "starting_structure": "a calculated one from the Materials Project"}, "ground_state": {"method": "r²SCAN", "program": "dft", "energy_above_hull_meV_per_atom": 115, "magnetic_order": "none"}, "notes_on_the_results": {"notes": ["The zone's boundary is listed only where a wave doubles the cell. The softest mode there has 45% of its kinetic energy on Zr, 38% on Mg and 17% on N."]}, "run_times": {"this_property": ["r²SCAN single point, 244 runs: from 9 s (18 atoms, 144 k-points) to 45 s (36 atoms, 72 k-points) on 16 vCPUs (AMD EPYC), summing to 1.7 h.", "r²SCAN DFPT permittivity and Born charges with their ground state (18 atoms, 75 k-points, further k-points of its own for the field's response): 48 s on 16 vCPUs (AMD EPYC).", "phonopy, phonon spectrum and thermal properties from given force constants (18 atoms): 11 s on 4 vCPUs (AMD EPYC).", "phonopy, phonon density of states from given force constants (18 atoms): 6 s on 4 vCPUs (AMD EPYC).", "phonopy, phonon dispersion from given force constants (18 atoms): 2 s on 4 vCPUs (AMD EPYC).", "Together these used 27 vCPU-hours."]}}